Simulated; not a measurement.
{"formula": "MgO", "space_group": "P6_3mc", "property": "band gap", "method": {"name": "HSE06, without phonons or spin–orbit coupling, but for the values that name the coupling", "program": "dft", "known_error": "In our tests on four oxides of alkali or alkaline-earth metals to which it gave over 4 eV, HSE06 was 1.0 to 1.7 eV narrower than the measured band gap."}, "notes": ["In hindsight, the tests on four oxides probably overstate HSE06's error by about a fifth, since for Li₂O and CaO they set its indirect gap against a measured one that is probably direct. With its direct gaps for those two, HSE06 is about 0.8 to 1.35 eV too narrow."], "structure": {"cell": {"a": 3.289, "c": 5.031}, "sites": [["Mg", "2b", "1/3", "2/3", 0], ["O", "2b", "1/3", "2/3", 0.3951]], "relaxed_in": "r²SCAN", "starting_structure": "a calculated one from the Open Quantum Materials Database"}, "values": {"band_gap_eV": 5.15, "gap_type": "direct", "valence_top_at": "Γ", "conduction_bottom_at": "Γ", "least_direct_gap_eV": 5.15, "band_gap_with_spin_orbit_eV": 5.15}, "measured": ["Measured on MgO (phase not stated): band gap 7.8 eV (bulk value, approximate).", "Measured on MgO (Fm-3m): band gap 7.7 eV (approximate).", "Measured on MgO (Fm-3m): band gap 8.0 eV (probably optical gap).", "Measured on MgO (Fm-3m): band gap 7.7 eV (direct, optical).", "Measured on MgO (Fm-3m): band gap 7.8 eV (direct)."], "ground_state": {"method": "r²SCAN", "program": "dft", "energy_above_hull_meV_per_atom": 114, "band_gap_eV": 4.22, "magnetic_order": "none"}, "notes_on_the_results": {"notes": ["Spin–orbit coupling doesn't change the gap in r²SCAN on this structure, and so is taken not to change HSE06's.", "The remaining notes are on the crystal's structure and ground state.", "The crystal lies 114 meV per atom above another structure of this formula, a measured one (COD 9006768) in space group Fm-3m."]}, "run_times": {"this_property": ["HSE06 single point (4 atoms, 144 k-points): 6 s on 16 vCPUs (AMD EPYC).", "r²SCAN+SOC single point with band energies (4 atoms, 245 k-points, with a search for the band edges over many further k-points): 8 s on 4 vCPUs (AMD EPYC).", "Together these used 2.1 vCPU-minutes.", "Of these, the runs added for a study of the band edges with spin–orbit coupling (methods run: r²SCAN+SOC) used 32 vCPU-seconds.", "A calculation may also rest on runs that weren't added for it."]}}